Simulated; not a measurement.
{"formula": "Ag5PS4Cl2", "space_group": "Amm2", "property": "Pockels effect", "method": {"name": "r²SCAN perturbation theory for χ⁽²⁾, the Raman tensors, the Born charges and the vibrations at Γ, in a clamped cell at 0 K and at low optical frequency", "program": "The DFT code, with our own scripts for combining those by Veithen, Gonze and Ghosez's formula", "known_error": "In our tests on ten bulk crystals with gaps over 1.5 eV in r²SCAN, a main entry was typically 16% from the measured one and 0.6 to 1.3 times it, but three or four times off against films of AlN and GaN, and other entries were rougher."}, "notes": ["r is in Voigt's notation, with x, y and z along a, b and c. Symmetry gives the entries that aren't listed, and all change sign in the inverted crystal.", "Each largest value is over all polarisations of the light and directions of the field. The field's sense, which isn't given, is the one that makes r positive, and its parts' signs follow that.", "A field E changes the refractive index n by −n³rE/2.", "The remaining notes are on the crystal's structure and ground state.", "r²SCAN puts Cu's and Ag's filled d levels too high, so such a compound's gap is typically 0.6 to 1.1 eV too narrow, and can close."], "structure": {"cell": {"a": 7.419, "b": 11.22, "c": 6.211}, "sites": [["Ag", "2a", 0, 0, 0], ["Ag", "8f", 0.2803, 0.1945, 0.4562], ["P", "2b", 0.5, 0, 0.0547], ["S", "4c", 0.272, 0, 0.2467], ["S", "4e", 0.5, 0.1463, 0.8524], ["Cl", "4d", 0, 0.1698, 0.7053]], "relaxed_in": "r²SCAN", "starting_structure": "a measured one from the Crystallography Open Database"}, "values": {"largest_r_pm_per_V": 5.84, "largest_n3r_pm_per_V": 74.8, "largest_n3r_over_the_permittivity_along_the_field_pm_per_V": 7.08, "of_the_largest_r": {"light_polarised": "at θ = 20° from z and φ = 0° from x", "field": "at θ = 27° from z and φ = 0° from x", "electrons_part_pm_per_V": 0.17, "ions_part_pm_per_V": 5.68, "clamped_permittivity_along_the_field": 11.8, "vibrations_that_give_most": [{"frequency_cm-1": 41, "part_pm_per_V": 2.25, "kinetic_energy": "93% on Ag"}, {"frequency_cm-1": 109, "part_pm_per_V": 1.39, "kinetic_energy": "51% on Ag, 34% on S and 11% on P"}, {"frequency_cm-1": 86, "part_pm_per_V": 1.25, "kinetic_energy": "66% on Ag and 25% on Cl"}]}, "of_the_largest_n3r_over_the_permittivity": {"light_polarised": "along c", "field": "along c", "refractive_index": 2.337, "r_pm_per_V": 5.8, "electrons_part_pm_per_V": -0.1, "ions_part_pm_per_V": 5.9, "clamped_permittivity_along_the_field": 10.4, "vibrations_that_give_most": [{"frequency_cm-1": 41, "part_pm_per_V": 2.97, "kinetic_energy": "93% on Ag"}, {"frequency_cm-1": 109, "part_pm_per_V": 1.7, "kinetic_energy": "51% on Ag, 34% on S and 11% on P"}]}, "r_pm_per_V": {"r33": -5.8, "r51": -4.15, "r42": 2.39, "r23": 1.6, "r13": -0.69}, "electrons_parts_pm_per_V": {"r33": 0.1, "r51": -0.64, "r42": 0.97, "r23": 0.88, "r13": -0.63}, "ions_parts_pm_per_V": {"r33": -5.9, "r51": -3.51, "r42": 1.42, "r23": 0.73, "r13": -0.06}, "refractive_indices_for_light_polarised": {"along a": 2.362, "along b": 2.463, "along c": 2.337}}, "ground_state": {"method": "r²SCAN", "program": "dft", "energy_above_hull_meV_per_atom": 0, "magnetic_order": "none"}, "notes_on_the_results": {"notes": ["The electrons' response keeps r²SCAN's own gap, which is about 1.8 eV on its k-mesh, though a mesh can miss the band edges. The cell is clamped, as above its acoustic resonances, so the part that a piezoelectric strain adds is left out.", "An assumed error of 0.06 eV/Å² in the force constants could change the largest r by about 0.60 pm/V.", "The product n³r is largest for about the same light and field as r."]}, "run_times": {"this_property": ["r²SCAN DFPT Raman tensors and χ⁽²⁾ with their ground state (12 atoms, 48 k-points, 180-point k-mesh for the density and further k-points of its own for the field's response): 3.1 min on 16 vCPUs (AMD EPYC).", "r²SCAN DFPT Γ-point phonons, permittivity and Born charges with their ground state (12 atoms, 72 k-points, further k-points of its own for the field's response): 57 s on 16 vCPUs (AMD EPYC).", "r²SCAN DFPT Γ-point phonons with their ground state (12 atoms, 240 k-points): 95 s on 16 vCPUs (AMD EPYC).", "Together these used 91 vCPU-minutes."]}}